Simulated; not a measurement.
{"formula": "C2H9N9O", "space_group": "P-1", "property": "refractive index and optical absorption", "method": {"name": "r²SCAN+rVV10 by independent particles, moved to HSE06's gap, without excitons, local fields, phonons or spin–orbit coupling", "program": "dft", "known_error": "In our tests on three crystals of molecules or rare-gas atoms the refractive index was 6 to 9% too high, partly because their relaxed cells are denser than the measured ones."}, "notes": ["Local fields, which are strong in a molecule or a molecular ion, would lower the index most along its bonds, and can halve the birefringence, though they hardly changed a carbonate's.", "The onsets rest on HSE06's gap, which is too narrow in such crystals, and leave out excitons, which lower a real edge and so take back much of that error, or reverse it. In our two tests, that gap lay 0.3 and 0.4 eV above the measured edge of absorption.", "Coordinates of k are in the reciprocal axes of the conventional cell.", "The remaining notes are on the crystal's structure and ground state.", "In a crystal of molecules, the gap in r²SCAN+rVV10 was typically 35 to 45% narrower than by G₀W₀ in our tests."], "structure": {"cell": {"a": 6.58, "b": 6.541, "c": 9.128, "alpha": 72.51, "beta": 71.17, "gamma": 68.64}, "sites": [["C", "2i", 0.2178, 0.1406, 0.1415], ["C", "2i", 0.2666, 0.5016, 0.4657], ["H", "2i", 0.1059, 0.0912, 0.6597], ["H", "2i", 0.1405, 0.4175, 0.7045], ["H", "2i", 0.1707, 0.7592, 0.5747], ["H", "2i", 0.2987, 0.8156, 0.3684], ["H", "2i", 0.2877, 0.6107, 0.1273], ["H", "2i", 0.3453, 0.2725, 0.3311], ["H", "2i", 0.3719, 0.0407, 0.6563], ["H", "2i", 0.3794, 0.0759, 0.9055], ["H", "2i", 0.4405, 0.5012, 0.8717], ["O", "2i", 0.3776, 0.0645, 0.2106], ["N", "2i", 0.0031, 0.7658, 0.7976], ["N", "2i", 0.0338, 0.238, 0.9555], ["N", "2i", 0.1068, 0.7086, 0.9161], ["N", "2i", 0.205, 0.3621, 0.6013], ["N", "2i", 0.2396, 0.7115, 0.4683], ["N", "2i", 0.237, 0.1433, 0.988], ["N", "2i", 0.2472, 0.1371, 0.6], ["N", "2i", 0.3538, 0.425, 0.3322], ["N", "2i", 0.4038, 0.5762, 0.1896]], "relaxed_in": "r²SCAN+rVV10", "starting_structure": "a calculated one from the Materials Cloud three-dimensional crystals database, as copied in the data set Massive Atomic Diversity"}, "values": {"refractive_index_at_long_wavelengths": 1.68, "electronic_permittivity": 2.83, "refractive_index_at_589_nm": 1.71, "refractive_index_at_589_nm_by_polarisation": {"at 23° from b": 1.61, "at 41° from a": 1.7, "at 20° from c": 1.8}, "birefringence_at_long_wavelengths": 0.172, "birefringence_at_589_nm": 0.186, "abbe_number": 45, "onset_of_direct_absorption_at_1_per_μm_eV": 5.6, "onset_above_band_gap_eV": 0.06, "onset_of_direct_absorption_at_10_per_μm_eV": 5.68, "direct_absorption_at_589_nm_per_μm": 0, "efficiency_of_an_ideal_solar_cell_0.5_μm_thick_by_direct_absorption_percent": 0.0}, "ground_state": {"method": "r²SCAN+rVV10", "program": "dft", "energy_above_hull_meV_per_atom": 208, "magnetic_order": "none"}, "notes_on_the_results": {"notes": ["Every transition is moved up by 1.12 eV, which makes the least direct gap 5.59 eV, as in HSE06. The band gap in HSE06 is 5.55 eV, and without phonons nothing is absorbed between the two.", "The transition across r²SCAN+rVV10's least direct gap, at the zone-boundary point k = (0.5, 0, 0.5), is forbidden or nearly so: its Kane energy 2|p|²/m is under 0.01 eV. The first transition at that point whose mean Kane energy is 1 eV or more lies 0.29 eV higher. But absorption is strong just above that gap, so the transition across the least direct gap doesn't describe the edge.", "Some polarisation reaches 1 per μm at 5.59 eV, and at 5.83 eV all of them do, a spread of 0.25 eV. The first polarisation lies at 10° from c and the last at 54° from b, 81° apart.", "Up to 13 eV, the mean ε₂, smoothed by 0.1 eV, has peaks of 2.6 at 5.9 eV, 4.6 at 7.7 eV and 2.0 at 9.8 eV."]}, "run_times": {"this_property": ["HSE06 single point with band energies (42 atoms, 18 k-points, bands at 7 k-points): 28 s on 16 vCPUs (Intel Xeon).", "r²SCAN+rVV10 single point with independent-particle optics (42 atoms, 60 k-points, 159 bands, k·p interpolation between the k-points): 34 s on 16 vCPUs (Intel Xeon).", "r²SCAN+rVV10 single point with independent-particle optics (42 atoms, 60 k-points, 1 k-point for the optics, 60 empty bands): 13 s on 16 vCPUs (AMD EPYC).", "Together these used 20 vCPU-minutes."]}}